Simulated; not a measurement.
{"formula": "C18H14O4", "space_group": "P-1", "property": "effective masses", "method": {"name": "r²SCAN+rVV10 without spin–orbit coupling or phonons, as the bare bands' conductivity masses, averaged over each edge's carriers at 300 K", "program": "The DFT code and BoltzTraP2 26.3.1"}, "notes": ["A carrier's mass is the harmonic mean over directions.", "The distance to the next band is the least at one k-point, among the states within 0.1 eV of the edge.", "A density-of-states mass gives the effective density of states at 300 K, and can lie under the conductivity mass where a band isn't parabolic.", "Values are capped at 50 mₑ. A heavier mass is only rough, and the interpolation's noise can make it far too light.", "Coordinates of k are in the reciprocal axes of the conventional cell."], "caution": "Some of these results are doubtful; see the notes after them.", "values": {"electron_mass_mₑ": 4.5, "electron_masses_by_direction_mₑ": {"at 2° from a": 1.6, "at 3° from the normal to the ac plane": 15, "normal to the ab plane": "over 50"}, "electron_density_of_states_mass_mₑ": 7.3, "effective_density_of_conduction_states_at_300_K_per_cm3": 5e+20, "conduction_bottom_at": "near k = (−0.43, 0.3, 0.07)", "distance_to_the_next_conduction_band_eV": 0.0, "hole_mass_mₑ": 43, "hole_masses_by_direction_mₑ": {"at 4° from [1−10]": 16, "at 13° from [110]": "over 50", "normal to the ab plane": "over 50"}, "hole_density_of_states_mass_mₑ": 20, "effective_density_of_valence_states_at_300_K_per_cm3": 2.3e+21, "valence_top_at": "zone-boundary point k = (0.5, 0, 0.5)", "distance_to_the_next_valence_band_eV": 0.0}, "structure": {"cell": {"a": 5.651, "b": 6.655, "c": 17.713, "alpha": 91.24, "beta": 83.8, "gamma": 78.8}, "sites": [["C", "2i", 0.0133, 0.3091, 0.1851], ["C", "2i", 0.0408, 0.1196, 0.2272], ["C", "2i", 0.0635, 0.1038, 0.695], ["C", "2i", 0.1, 0.4007, 0.6186], ["C", "2i", 0.1051, 0.212, 0.4261], ["C", "2i", 0.1362, 0.7025, 0.5489], ["C", "2i", 0.1295, 0.1524, 0.0528], ["C", "2i", 0.1426, 0.5118, 0.3549], ["C", "2i", 0.1712, 0.8152, 0.2756], ["C", "2i", 0.2037, 0.2831, 0.1148], ["C", "2i", 0.2167, 0.1946, 0.6405], ["C", "2i", 0.2181, 0.4952, 0.0856], ["C", "2i", 0.2374, 0.509, 0.5712], ["C", "2i", 0.2409, 0.962, 0.2241], ["C", "2i", 0.2435, 0.3179, 0.3778], ["C", "2i", 0.2938, 0.6158, 0.3], ["C", "2i", 0.4516, 0.1791, 0.1378], ["C", "2i", 0.4593, 0.9722, 0.1724], ["H", "2i", 0.0423, 0.7708, 0.9655], ["H", "2i", 0.0359, 0.4354, 0.2227], ["H", "2i", 0.0364, 0.5821, 0.0796], ["H", "2i", 0.1063, 0.002, 0.0725], ["H", "2i", 0.1702, 0.6452, 0.8305], ["H", "2i", 0.1883, 0.0617, 0.443], ["H", "2i", 0.2466, 0.7865, 0.5127], ["H", "2i", 0.2652, 0.1302, 0.0029], ["H", "2i", 0.3016, 0.5825, 0.1246], ["H", "2i", 0.3264, 0.4814, 0.0301], ["H", "2i", 0.4248, 0.4389, 0.5531], ["H", "2i", 0.4297, 0.2495, 0.3572], ["H", "2i", 0.4078, 0.8389, 0.9106], ["H", "2i", 0.5007, 0.2783, 0.1815], ["O", "2i", 0.144, 0.919, 0.724], ["O", "2i", 0.3668, 0.169, 0.8411], ["O", "2i", 0.4225, 0.1089, 0.6146], ["O", "2i", 0.502, 0.5351, 0.2759]], "relaxed_in": "r²SCAN+rVV10", "starting_structure": "a measured one from the Crystallography Open Database"}, "ground_state": {"method": "r²SCAN+rVV10", "program": "dft", "energy_above_hull_meV_per_atom": 213, "magnetic_order": "none"}, "notes_on_the_results": {"notes": ["Electrons, whose edge lies at a point near k = (−0.43, 0.3, 0.07): 1.65 mₑ at 2° from a, 15.2 at 3° from the normal to the ac plane and 5400 normal to the ab plane, with a harmonic mean of 4.46. Their density-of-states mass, with all bands and valleys, is 7.34 mₑ. At the edge's own wavevector, the next band lies 0.04 eV higher. Among the states within 0.1 eV of the edge, that vertical distance falls to zero.", "Holes, whose edge lies at the zone-boundary point k = (0.5, 0, 0.5): 16.0 mₑ at 4° from [1−10], 150 at 13° from [110] and 2900 normal to the ab plane, with a harmonic mean of 43.1. Their density-of-states mass, with all bands and valleys, is 20.2 mₑ. At the edge's own wavevector, the next band lies 0.01 eV lower. Among the states within 0.1 eV of the edge, that vertical distance falls to zero.", "HSE06 puts the valence top at zone-boundary point k = (0, 0, 0.5), so the holes' masses may differ from these.", "The remaining notes are on the crystal's structure and ground state.", "Its volume ends 7% smaller than in the measured structure from which it began. The calculation leaves out thermal and zero-point expansion.", "In our tests on crystals of molecules, so narrow a gap in r²SCAN+rVV10 was typically 25 to 40% narrower than HSE06's, which may itself be too narrow."], "on_the_method": {"known_error": "We have no test on crystals of molecules or on bands as narrow as its electrons' and holes', whose masses depend strongly on the functional, and whose real carriers often hop as small polarons."}}, "run_times": {"this_property": ["r²SCAN+rVV10 single point with band energies, 5 runs (72 atoms, 16 k-points): from 17 s (bands at 1 k-point) to 3.0 min (bands at 320 k-points) on 16 vCPUs (Intel Xeon), summing to 7.2 min.", "BoltzTraP2, band interpolation and Boltzmann transport (72 atoms, 6 bands, 248 irreducible k-points): 4 s on 4 vCPUs (AMD EPYC).", "Together these used 1.9 vCPU-hours."]}}